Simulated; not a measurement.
{"formula": "K2Ge(IO3)6", "space_group": "R-3", "property": "infrared spectrum", "method": {"name": "r²SCAN, from the harmonic vibrations at Γ and the Born charges", "program": "dft", "known_error": "In our tests of r²SCAN on 200 measured infrared and Raman lines of 41 crystals, half of the frequencies were within 1.6% and nine in ten within 7%, soft ones worst, but no intensity was compared with a measurement."}, "notes": ["By symmetry, the optical modes are 13Ag + 13Eg, seen in Raman spectra alone; and 13Au + 13Eu, seen in infrared spectra alone.", "Only a few kinds of bond are examined in naming a mode's motion, so it may also stretch others.", "The lines are at their harmonic, transverse frequencies. Stability away from Γ wasn't calculated. Intensities are areas, averaged over directions and for a mole of the formula as it's written. A relative one has the largest as 100, and is null where symmetry forbids the line. Brackets give the direction of the field that is absorbed. Only the main shares of the kinetic energy are given.", "The values leave out spin–orbit coupling.", "The remaining notes are on the crystal's structure and ground state.", "The gap in r²SCAN is typically 20 to 30% too narrow, by our tests."], "structure": {"cell": {"a": 11.167, "c": 11.394}, "sites": [["K", "6c", 0, 0, 0.3244], ["Ge", "3a", 0, 0, 0], ["I", "18f", 0.0208, 0.4104, 0.7742], ["O", "18f", 0.0532, 0.5716, 0.3611], ["O", "18f", 0.0641, 0.5362, 0.1205], ["O", "18f", 0.0794, 0.1556, 0.1013]], "relaxed_in": "r²SCAN", "starting_structure": "a measured one from the Crystallography Open Database"}, "values": {"infrared_active_lines": 26, "strongest_line_cm-1": 666, "its_intensity_km_per_mol": 5128, "total_intensity_km_per_mol": 18569, "highest_polar_longitudinal_frequency_cm-1": 833, "lines": [{"frequency_cm-1": 59, "symmetry": "Ag", "relative_intensity": null, "raman_active": true, "kinetic_energy": "I 73%, O 27%", "motion": "turns GeI₆O₁₈ groups"}, {"frequency_cm-1": 67, "symmetry": "Eg", "relative_intensity": null, "raman_active": true, "kinetic_energy": "I 58%, O 32%"}, {"frequency_cm-1": 78, "symmetry": "Au (∥ c)", "relative_intensity": 4, "raman_active": false, "kinetic_energy": "O 44%, K 44%"}, {"frequency_cm-1": 86, "symmetry": "Eu (⊥ c)", "relative_intensity": 6, "raman_active": false, "kinetic_energy": "I 54%, O 23%, K 22%", "motion": "bends GeI₆O₁₈ groups"}, {"frequency_cm-1": 88, "symmetry": "Eg", "relative_intensity": null, "raman_active": true, "kinetic_energy": "I 49%, K 27%, O 25%", "motion": "bends GeI₆O₁₈ groups"}, {"frequency_cm-1": 97, "symmetry": "Au (∥ c)", "relative_intensity": 0, "raman_active": false, "kinetic_energy": "I 36%, K 34%, O 28%", "motion": "bends GeI₆O₁₈ groups"}, {"frequency_cm-1": 98, "symmetry": "Ag", "relative_intensity": null, "raman_active": true, "kinetic_energy": "I 56%, K 35%", "motion": "bends GeI₆O₁₈ groups"}, {"frequency_cm-1": 109, "symmetry": "Ag", "relative_intensity": null, "raman_active": true, "kinetic_energy": "K 53%, I 39%"}, {"frequency_cm-1": 117, "symmetry": "Eu (⊥ c)", "relative_intensity": 6, "raman_active": false, "kinetic_energy": "I 58%, O 36%", "motion": "bends GeI₆O₁₈ groups"}, {"frequency_cm-1": 128, "symmetry": "Eg", "relative_intensity": null, "raman_active": true, "kinetic_energy": "K 47%, I 30%, O 23%"}, {"frequency_cm-1": 128, "symmetry": "Au (∥ c)", "relative_intensity": 0, "raman_active": false, "kinetic_energy": "I 60%, O 30%", "motion": "bends GeI₆O₁₈ groups"}, {"frequency_cm-1": 134, "symmetry": "Au (∥ c)", "relative_intensity": 2, "raman_active": false, "kinetic_energy": "O 51%, Ge 25%, I 20%", "motion": "bends GeI₆O₁₈ groups"}, {"frequency_cm-1": 135, "symmetry": "Eu (⊥ c)", "relative_intensity": 3, "raman_active": false, "kinetic_energy": "K 59%, I 21%"}, {"frequency_cm-1": 136, "symmetry": "Eg", "relative_intensity": null, "raman_active": true, "kinetic_energy": "I 71%, O 29%", "motion": "bends GeI₆O₁₈ groups"}, {"frequency_cm-1": 145, "symmetry": "Ag", "relative_intensity": null, "raman_active": true, "kinetic_energy": "I 60%, O 30%", "motion": "bends GeI₆O₁₈ groups"}, {"frequency_cm-1": 157, "symmetry": "Au (∥ c)", "relative_intensity": 0, "raman_active": false, "kinetic_energy": "I 64%, O 31%", "motion": "bends GeI₆O₁₈ groups"}, {"frequency_cm-1": 170, "symmetry": "Ag", "relative_intensity": null, "raman_active": true, "kinetic_energy": "O 86%", "motion": "bends GeI₆O₁₈ groups"}, {"frequency_cm-1": 177, "symmetry": "Eu (⊥ c)", "relative_intensity": 11, "raman_active": false, "kinetic_energy": "O 66%, I 21%", "motion": "bends GeI₆O₁₈ groups"}, {"frequency_cm-1": 178, "symmetry": "Eg", "relative_intensity": null, "raman_active": true, "kinetic_energy": "O 75%", "motion": "bends GeI₆O₁₈ groups"}, {"frequency_cm-1": 204, "symmetry": "Ag", "relative_intensity": null, "raman_active": true, "kinetic_energy": "O 96%", "motion": "bends GeI₆O₁₈ groups"}, {"frequency_cm-1": 209, "symmetry": "Eu (⊥ c)", "relative_intensity": 2, "raman_active": false, "kinetic_energy": "O 79%", "motion": "bends GeI₆O₁₈ groups"}, {"frequency_cm-1": 224, "symmetry": "Eg", "relative_intensity": null, "raman_active": true, "kinetic_energy": "O 78%, I 20%", "motion": "bends GeI₆O₁₈ groups"}, {"frequency_cm-1": 247, "symmetry": "Eu (⊥ c)", "relative_intensity": 11, "raman_active": false, "kinetic_energy": "O 63%, Ge 29%", "motion": "bends GeI₆O₁₈ groups"}, {"frequency_cm-1": 248, "symmetry": "Au (∥ c)", "relative_intensity": 0, "raman_active": false, "kinetic_energy": "O 87%", "motion": "bends GeI₆O₁₈ groups"}, {"frequency_cm-1": 273, "symmetry": "Ag", "relative_intensity": null, "raman_active": true, "kinetic_energy": "O 99%", "motion": "bends GeI₆O₁₈ groups"}, {"frequency_cm-1": 275, "symmetry": "Eg", "relative_intensity": null, "raman_active": true, "kinetic_energy": "O 88%", "motion": "bends GeI₆O₁₈ groups"}, {"frequency_cm-1": 279, "symmetry": "Au (∥ c)", "relative_intensity": 0, "raman_active": false, "kinetic_energy": "O 79%, Ge 18%", "motion": "bends GeI₆O₁₈ groups"}, {"frequency_cm-1": 306, "symmetry": "Eu (⊥ c)", "relative_intensity": 41, "raman_active": false, "kinetic_energy": "O 73%", "motion": "bends GeI₆O₁₈ groups"}, {"frequency_cm-1": 312, "symmetry": "Au (∥ c)", "relative_intensity": 9, "raman_active": false, "kinetic_energy": "O 91%", "motion": "bends GeI₆O₁₈ groups"}, {"frequency_cm-1": 317, "symmetry": "Eg", "relative_intensity": null, "raman_active": true, "kinetic_energy": "O 92%", "motion": "bends GeI₆O₁₈ groups"}, {"frequency_cm-1": 329, "symmetry": "Eu (⊥ c)", "relative_intensity": 4, "raman_active": false, "kinetic_energy": "O 90%", "motion": "bends GeI₆O₁₈ groups"}, {"frequency_cm-1": 348, "symmetry": "Ag", "relative_intensity": null, "raman_active": true, "kinetic_energy": "O 91%", "motion": "bends GeI₆O₁₈ groups"}, {"frequency_cm-1": 357, "symmetry": "Eg", "relative_intensity": null, "raman_active": true, "kinetic_energy": "O 92%", "motion": "bends GeI₆O₁₈ groups"}, {"frequency_cm-1": 361, "symmetry": "Ag", "relative_intensity": null, "raman_active": true, "kinetic_energy": "O 86%", "motion": "bends GeI₆O₁₈ groups"}, {"frequency_cm-1": 368, "symmetry": "Eu (⊥ c)", "relative_intensity": 8, "raman_active": false, "kinetic_energy": "O 81%", "motion": "bends GeI₆O₁₈ groups"}, {"frequency_cm-1": 388, "symmetry": "Au (∥ c)", "relative_intensity": 5, "raman_active": false, "kinetic_energy": "O 89%", "motion": "bends GeI₆O₁₈ groups"}, {"frequency_cm-1": 447, "symmetry": "Ag", "relative_intensity": null, "raman_active": true, "kinetic_energy": "O 95%", "motion": "stretches Ge–O symmetrically"}, {"frequency_cm-1": 460, "symmetry": "Eg", "relative_intensity": null, "raman_active": true, "kinetic_energy": "O 94%", "motion": "stretches Ge–O antisymmetrically"}, {"frequency_cm-1": 461, "symmetry": "Eu (⊥ c)", "relative_intensity": 34, "raman_active": false, "kinetic_energy": "O 78%", "motion": "stretches Ge–O antisymmetrically"}, {"frequency_cm-1": 483, "symmetry": "Au (∥ c)", "relative_intensity": 7, "raman_active": false, "kinetic_energy": "O 71%, Ge 19%", "motion": "stretches Ge–O antisymmetrically"}, {"frequency_cm-1": 606, "symmetry": "Eg", "relative_intensity": null, "raman_active": true, "kinetic_energy": "O 95%", "motion": "stretches I–O"}, {"frequency_cm-1": 666, "symmetry": "Eu (⊥ c)", "relative_intensity": 100, "raman_active": false, "kinetic_energy": "O 94%", "motion": "stretches I–O"}, {"frequency_cm-1": 690, "symmetry": "Au (∥ c)", "relative_intensity": 11, "raman_active": false, "kinetic_energy": "O 96%", "motion": "stretches I–O"}, {"frequency_cm-1": 737, "symmetry": "Au (∥ c)", "relative_intensity": 78, "raman_active": false, "kinetic_energy": "O 88%", "motion": "stretches I–O antisymmetrically"}, {"frequency_cm-1": 740, "symmetry": "Ag", "relative_intensity": null, "raman_active": true, "kinetic_energy": "O 89%", "motion": "stretches I–O antisymmetrically"}, {"frequency_cm-1": 746, "symmetry": "Eu (⊥ c)", "relative_intensity": 10, "raman_active": false, "kinetic_energy": "O 87%", "motion": "stretches I–O"}, {"frequency_cm-1": 748, "symmetry": "Ag", "relative_intensity": null, "raman_active": true, "kinetic_energy": "O 90%", "motion": "stretches I–O symmetrically"}, {"frequency_cm-1": 756, "symmetry": "Eg", "relative_intensity": null, "raman_active": true, "kinetic_energy": "O 88%", "motion": "stretches I–O"}, {"frequency_cm-1": 790, "symmetry": "Eu (⊥ c)", "relative_intensity": 9, "raman_active": false, "kinetic_energy": "O 91%", "motion": "stretches I–O"}, {"frequency_cm-1": 797, "symmetry": "Au (∥ c)", "relative_intensity": 0, "raman_active": false, "kinetic_energy": "O 92%", "motion": "stretches I–O symmetrically"}, {"frequency_cm-1": 802, "symmetry": "Ag", "relative_intensity": null, "raman_active": true, "kinetic_energy": "O 95%", "motion": "stretches I–O"}, {"frequency_cm-1": 818, "symmetry": "Eg", "relative_intensity": null, "raman_active": true, "kinetic_energy": "O 90%", "motion": "stretches I–O"}]}, "ground_state": {"method": "r²SCAN", "program": "dft", "energy_above_hull_meV_per_atom": 0, "magnetic_order": "none"}, "notes_on_the_results": {"notes": ["The Born charges, as means over directions and each element's atoms, are 1.29 for K, 5.06 for Ge, 4.21 for I and −1.83 for O. A line's dipole needn't follow from the mean Born charges, since their principal values run from 3.06 to 5.28 for I and from −3.45 to −0.88 for O."]}, "run_times": {"this_property": ["r²SCAN DFPT Γ-point phonons, permittivity and Born charges with their ground state (27 atoms, 3×3×3 k-mesh, further k-points of its own for the field's response): 81 s on 16 vCPUs (Intel Xeon)."]}}